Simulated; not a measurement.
{"formula": "ScIr2", "space_group": "P6_3/mmc", "property": "Mössbauer parameters", "of": {"nucleus": "193Ir"}, "method": {"name": "r²SCAN", "program": "dft", "known_error": "These runs use's own PAW data, which differ from the ground state's."}, "notes": ["Spin–orbit coupling is left out, which can move the gradients at and beside Ir. In our tests it moved some heavy elements' by next to nothing, and Bi's in Bi₂Se₃ by over half."], "values": {"sites": {"Ir1": {"isomer_shift_mm_per_s": 1.1, "quadrupole_splitting_mm_per_s": -1.94, "Vzz_1e21_V_per_m2": -12.6, "asymmetry": 0, "Vzz_axis": "along c"}, "Ir2": {"isomer_shift_mm_per_s": 1.22, "quadrupole_splitting_mm_per_s": -3.16, "Vzz_1e21_V_per_m2": -20.5, "asymmetry": 0.13, "Vzz_axis": "at right angles to c"}}, "mean_isomer_shift_mm_per_s": 1.19}, "structure": {"cell": {"a": 5.204, "c": 8.45}, "sites": [["Sc", "4f", "1/3", "2/3", 0.0691], ["Ir", "2a", 0, 0, 0], ["Ir", "6h", 0.8291, 0.6582, 0.25]], "relaxed_in": "r²SCAN", "starting_structure": "a calculated one from the Open Quantum Materials Database"}, "ground_state": {"method": "r²SCAN", "program": "dft", "energy_above_hull_meV_per_atom": 0, "magnetic_order": "none"}, "notes_on_the_results": {"notes": ["The parameters are for atoms at rest. Velocities are for the γ ray of 73 keV. The splitting has the sign of eQVzz, for the ground level's tabulated quadrupole moment Q of +751 mb (Stone, IAEA, INDC(NDS)-0833, 2021). A site's number counts its element's sites in the structure's order.", "By Löwdin's projections in the DFT code, Ir1's d orbitals hold 7.93 electrons, and dxy + dx²−y² − (dxz + dyz)/2 − dz² is +0.27, with z along the axis of Vzz; Ir2's d orbitals hold 7.98 electrons, and dxy + dx²−y² − (dxz + dyz)/2 − dz² is +0.19, with z along the axis of Vzz. These counts move charge from anions to cations, so they compare only between sites with like neighbours, and to about 0.03 electron. A positive imbalance makes Vzz more positive, but uneven p orbitals, which aren't counted, often outweigh it.", "The isomer shift is against Ir metal, from the density at the nucleus by a straight line that is fitted to the measured shifts of 7 sites. So few sites make the known error itself unsure, and five of them are complex ions, which we calculated in salts of our own choice."]}, "run_times": {"this_property": ["r²SCAN single point with electric field gradients (12 atoms, 1,152 k-points): 88 s on 4 vCPUs (Intel Xeon).", "r²SCAN single point with electric field gradients on a coarser k-mesh as a check (12 atoms, 600 k-points): 23 s on 4 vCPUs (Intel Xeon).", "r²SCAN single point (12 atoms, 600 k-points): 31 s on 4 vCPUs (AMD EPYC).", "Together these used 9.5 vCPU-minutes."]}}